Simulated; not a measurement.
{"material": "I4₁/amd YSi₂(001) on I4/mmm In(101)", "family": "joints between two conductors", "design": {"substrate": "In", "film": "YSi2", "fit": 1}, "method": "One abrupt interface between two stoichiometric slabs in vacuum, at 0 K, with the film strained to the substrate. Indices are on the axes of each space group's standard setting. Each crystal was relaxed beforehand in r²SCAN+rVV10 in VASP. The learned potential PET-MAD ranked its faces and endings, and with D3 chose the arrangement, and but for magnetic metals and some other magnets set the film's thinning and inner displacements and each slab's far face, which DFT holds as they are. r²SCAN+rVV10 in our DFT code (PAW, 480 eV, dipole correction) relaxed up to 6 Å on each side of the interface, and the same atoms of each slab alone, for up to three pairs of endings. The values are those of the pair with the highest work of separation less the cost of its two cuts, which is the potential's less what the bare slabs gain in DFT.", "check_against_measurements": {"summary": "The works were compared with published values for 30 pairs. The 6 pairs of solid elements, whose values rest on estimated surface energies, were 0.27 J/m² off (root mean square), but the 24 of a metal on a carbide, nitride or boride, mostly measured as liquid drops and then raised by 28% (the median by which the solid metals' calculated surface energies exceed their liquids' measured surface tensions), were 1.3 J/m² too high on average, and their differences hardly beat predicting none (1.15 against 1.26 J/m²). The work functions of 41 faces, nearly all of elements, were 0.31 eV off, and 0.11 eV too low on average. Works between other compounds, and the distance, are unchecked. About a fifth of the library was added after this comparison: most of its magnets, ordered alloys and semimetals, every crystal of over 24 atoms, and those with Pr, Nd or a noble gas.", "properties": {"work of separation": {"bar": "missed, with an error in a change of 1.18 J/m², against a bar of 0.45 and 1.44 for predicting no change", "least_change_taken_as_resolved": "1.45 J/m²"}, "contact potential": {"bar": "missed, with an error in a change of 0.41 eV, against a bar of 0.30 and 0.82 for predicting no change", "least_change_taken_as_resolved": "0.45 eV"}}}, "warnings": ["Nothing tests how far the two crystals would react in time, or whether this interface could be grown. Other faces, endings or oxygen contents can give very different values."], "caution": "Some of these results are doubtful; see the notes after them.", "substrate": {"formula": "In", "space_group": "I4/mmm", "face": "(101)", "cells_in_the_ending": 1, "outer_planes_before_relaxing": "In, In at 2.7 Å", "bare_work_function_eV": 4.0}, "film": {"formula": "YSi2", "space_group": "I4_1/amd", "face": "(001)", "cells_in_the_ending": 1, "outer_planes_before_relaxing": "Si, Y at 1.2 Å, Si at 2.4 Å", "on_the_relaxed_bare_face": "each element's outermost atom lies at a depth of 0.0 Å for Si and 1.1 Å for Y", "note": "The lattice lengths are the unstrained crystal's, and the bare levels the strained film's.", "bare_work_function_eV": 4.56}, "fit": "3 cells of YSi₂(001) on 5 of In(101), with [1-10] along [1-3-1], in 47.7 Å² and 61 atoms; the film is strained by +2.6% and −1.0% in the plane and −1.1% along its normal", "values": {"work_of_separation_J_per_m2": 1.27, "shortest_distance_across_A": 2.71, "contact_potential_eV": 0.56}, "standard_errors": {}, "definitions": {"work_of_separation_J_per_m2": "The energy to part the interface into two relaxed slabs, with the film still strained.", "shortest_distance_across_A": "The shortest distance between an atom of the substrate and one of the film.", "contact_potential_eV": "The film's work function less the substrate's, on the bare faces that join."}, "search": ["the learned potential PET-MAD, with D3's dispersion, relaxed 32 placings, and has a work of separation of 1.26 J/m² for this one", "YSi₂ ends, before relaxing and in one cell of its face, in Si, Y at 1.2 Å, Si at 2.4 Å"], "other_endings": [], "bonding": "shortest distance across 2.71 Å (Si–In, the film's atom first); contacts within 1.17 times their covalent radii and 0.7 Å of both atoms' shortest: Si–In 14.7 per nm² at 2.71–2.82 Å", "structure": {"cell_A": [[4.96, 2.882, 0.0], [-6.614, 5.764, 0.0], [0.0, 0.0, 40.32]], "symbols": "In In In In In In In In In In In In In In In In In In In In In In In In In Si Y Si Si Y Si Si Y Si Si Y Si Si Y Si Si Y Si Si Y Si Si Y Si Si Y Si Si Y Si Si Y Si Si Y Si", "substrate_atoms": 25, "positions_from_the_learned_potential_A": [[-1.65, 6.81, 7.36], [0.0, 5.83, 10.06], [-4.96, 4.85, 12.7], [-1.6, 6.71, 15.41], [-3.72, 5.7, 18.08], [-0.0, 3.93, 7.36], [1.65, 2.95, 10.06], [1.65, 4.85, 12.7], [-0.04, 3.83, 15.43], [-2.63, 2.36, 17.81], [-3.31, 3.93, 7.36], [-1.65, 2.95, 10.06], [-1.65, 4.85, 12.7], [-3.35, 3.93, 15.31], [-0.75, 5.26, 18.27], [1.65, 1.05, 7.36], [-3.31, 5.83, 10.06], [3.31, 1.97, 12.7], [1.67, 1.03, 15.4], [-1.95, 8.42, 17.99], [3.31, 3.93, 7.36], [0.0, 0.06, 10.06], [-0.0, 1.97, 12.7], [3.32, 3.81, 15.29], [0.85, 2.55, 18.27], [-4.43, 6.07, 32.96], [-3.05, 3.67, 31.88], [-4.42, 6.08, 30.68], [-2.49, 5.59, 29.45], [-0.01, 7.03, 28.26], [-2.49, 5.59, 27.14], [-3.04, 3.67, 25.93], [-4.42, 6.08, 24.77], [-3.05, 3.65, 23.6], [-0.02, 7.02, 22.37], [-2.49, 5.58, 21.28], [0.01, 7.13, 20.06], [-0.57, 5.11, 32.96], [0.81, 2.71, 31.88], [-0.56, 5.12, 30.68], [1.37, 4.63, 29.45], [-1.11, 3.19, 28.26], [1.37, 4.63, 27.14], [0.82, 2.71, 25.93], [-0.56, 5.11, 24.78], [0.82, 2.73, 23.59], [-1.12, 3.18, 22.38], [1.34, 4.62, 21.16], [-1.22, 3.14, 20.05], [3.29, 4.15, 32.96], [-1.94, 7.52, 31.88], [3.3, 4.16, 30.68], [0.27, 0.79, 29.45], [2.75, 2.23, 28.26], [0.27, 0.79, 27.14], [-1.94, 7.51, 25.93], [3.3, 4.15, 24.78], [-1.95, 7.52, 23.6], [2.74, 2.24, 22.36], [0.25, 0.8, 21.26], [2.86, 2.22, 20.04]], "relaxed_positions_A": [[-1.65, 6.81, 7.36], [0.0, 5.83, 10.06], [-4.96, 4.85, 12.7], [-1.61, 6.71, 15.43], [-3.75, 5.71, 18.17], [0.0, 3.93, 7.36], [1.65, 2.95, 10.06], [1.65, 4.85, 12.7], [-0.06, 3.82, 15.47], [-2.64, 2.31, 17.94], [-3.31, 3.93, 7.36], [-1.65, 2.95, 10.06], [-1.65, 4.85, 12.7], [-3.35, 3.9, 15.39], [-0.77, 5.24, 18.36], [1.65, 1.05, 7.36], [-3.31, 5.83, 10.06], [3.31, 1.97, 12.7], [1.65, 1.03, 15.4], [-1.95, 8.4, 18.08], [3.31, 3.93, 7.36], [0.0, 0.06, 10.06], [0.0, 1.97, 12.7], [3.3, 3.82, 15.34], [0.81, 2.54, 18.38], [-4.45, 6.06, 33.09], [-3.07, 3.66, 32.0], [-4.44, 6.07, 30.81], [-2.51, 5.58, 29.57], [-0.03, 7.02, 28.39], [-2.51, 5.58, 27.27], [-3.06, 3.66, 26.05], [-4.44, 6.07, 24.9], [-3.06, 3.66, 23.71], [-0.04, 7.01, 22.5], [-2.51, 5.58, 21.43], [0.0, 7.1, 20.19], [-0.59, 5.1, 33.09], [0.79, 2.7, 32.0], [-0.58, 5.11, 30.81], [1.34, 4.62, 29.57], [-1.13, 3.18, 28.39], [1.35, 4.62, 27.27], [0.79, 2.7, 26.05], [-0.58, 5.1, 24.91], [0.81, 2.72, 23.71], [-1.13, 3.18, 22.5], [1.33, 4.62, 21.38], [-1.23, 3.13, 20.18], [3.26, 4.14, 33.09], [-1.97, 7.51, 32.0], [3.27, 4.15, 30.81], [0.24, 0.78, 29.57], [2.73, 2.22, 28.39], [0.25, 0.78, 27.27], [-1.96, 7.51, 26.05], [3.28, 4.15, 24.9], [-1.97, 7.51, 23.71], [2.72, 2.22, 22.48], [0.25, 0.79, 21.43], [2.84, 2.24, 20.15]], "largest_force_eV_per_A": 0.021}, "notes_on_the_results": {"warnings": ["The calculated cell of In differs in shape from its measured one by over 5%, so the fit and the strains may not be the real crystal's."]}, "run_times": ["structure search with the learned potential PET-MAD and D3 (61 atoms): 97 s on 16 vCPUs (AMD EPYC).", "r²SCAN+rVV10 relaxation of a slab in our DFT code, 3 runs (25 to 61 atoms): 30 to 113 s each on 16 vCPUs (AMD EPYC).", "r²SCAN+rVV10 single point of a slab in our DFT code, 3 runs (25 to 61 atoms): 18 to 155 s each on 16 vCPUs (AMD EPYC, Intel Xeon)."]}